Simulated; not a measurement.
{"formula": "La2Pd5Ge2", "space_group": "P4/mmm", "property": "orbital make-up of the electronic states", "method": {"name": "r²SCAN, with Löwdin's projections of the states", "program": "our DFT code", "known_error": "In our tests on 61 crystals, our DFT code and VASP agreed within 0.05 eV on a centre and 1 point on a share nine times in ten, but another choice of orbitals often changes a share by 10 to 60% of itself, and typically moves a centre by 0.1 eV, or by 0.3 for an early metal's d and 0.7 for a metal's p."}, "notes": ["Our DFT code projects the states on free atoms' orbitals, made orthogonal by Löwdin's method, and our own script averages over energy, so counts and shares are approximate.", "A shell's centre is the mean energy of the middle 80% of its filled states, over all its element's atoms, and its marks are the means around their 10% and 90% points. Its count includes its share of the bonds, so a formally empty shell has one too.", "Energies are from the Fermi level, and states are counted down to −12 eV, or −17 for La 5d, Ge 4s and Ge 4p. A shell may have gaps between its marks, so its centre is a mean and needn't be a level. Weight in a distant band can pull a mark far out, and the centre too.", "Densities of states are of both spins, and are converged to about 5%, except beside narrow peaks and in dips. Those at the Fermi level are averaged over about 0.1 eV, so beside a steep edge they take in its tail.", "The rest of the states lies in shells that aren't named, such as most elements' outer s, or in no orbital, as between the atoms. Most metals' empty p shells aren't projected on, so their neighbours' counts and shares take in part of that weight.", "The d shell of La is wide enough to take in part of the neighbours' states, so its weight in the filled states and at the Fermi level can be too high.", "The f shell of La is empty in the free atom, so its count is mixed in from other states, and its weight in the filled states and at the Fermi level depends much on the projection."], "values": {"filled_shells": {"La 5d": {"electrons_per_atom": 2.0, "centre_eV": -2.85, "lower_mark_eV": -5.9, "upper_mark_eV": -0.3}, "La 4f": {"electrons_per_atom": 0.2, "centre_eV": -2.48, "lower_mark_eV": -4.3, "upper_mark_eV": -0.4}, "Pd 4d": {"electrons_per_atom": 9.3, "centre_eV": -3.2, "lower_mark_eV": -4.6, "upper_mark_eV": -1.8}, "Ge 4s": {"electrons_per_atom": 1.3, "centre_eV": -9.2, "lower_mark_eV": -10.4, "upper_mark_eV": -4.4}, "Ge 4p": {"electrons_per_atom": 2.9, "centre_eV": -3.18, "lower_mark_eV": -5.8, "upper_mark_eV": -0.4}}, "states_at_the_fermi_level_per_eV_per_atom": 0.46, "mean_states_per_eV_per_atom_in_ranges_from_the_fermi_level": {"−1.5 to 0 eV": 0.45, "−0.3 to 0 eV": 0.59, "0 to 0.3 eV": 0.33, "0 to 1.5 eV": 0.39}, "shares_at_the_fermi_level_percent": {"La 5d": 27, "Pd 4d": 27, "Ge 4p": 25, "La 4f": 3, "Ge 4s": 1, "the rest": 16}, "states_at_the_fermi_level_per_eV_per_atom_of_its_element": {"La 5d": 0.57, "La 4f": 0.053, "Pd 4d": 0.23, "Ge 4s": 0.027, "Ge 4p": 0.52}}, "structure": {"cell": {"a": 4.37, "c": 9.02}, "sites": [["La", "1a", 0, 0, 0], ["La", "1b", 0, 0, 0.5], ["Pd", "1c", 0.5, 0.5, 0], ["Pd", "4i", 0, 0.5, 0.2254], ["Ge", "2h", 0.5, 0.5, 0.3592]], "relaxed_in": "r²SCAN", "starting_structure": "a calculated one from the Alexandria database"}, "ground_state": {"method": "r²SCAN", "program": "our DFT code", "energy_above_hull_meV_per_atom": 27, "magnetic_order": "none"}, "notes_on_the_results": {"notes": ["Within 1.5 eV of the Fermi level the density of states, per eV and atom and averaged over about 0.1 eV, is highest (0.74) at +1.45 eV. Within 1.5 eV of the Fermi level it is lowest (0.16) at +0.80 eV."]}, "run_times": {"this_property": ["Our DFT code, r²SCAN single point with density of states (9 atoms, 256 k-points, 1,800-point k-mesh for the density of states): 20 s on 16 vCPUs (AMD EPYC)."]}}